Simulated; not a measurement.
{"material": "amorphous SiO₂/largely crystalline HfO₂ with an oxide layer of 50% Gd and 50% La", "family": "dipole layers between amorphous silica and largely crystalline hafnia", "design": {"dopant": "La", "codopant": "Gd", "share": 50}, "added_cations_1e14_per_cm2": {"Gd": 3.63, "La": 3.63}, "method": "Learned potentials made this structure. NEP89 quenched the two films, and PET-MAD relaxed them, and then, with every mass set to 25 u, melted the middle of the stack at 5000 K, held it at 3200 K for 4.5 ps, cooled it to 1400 K in 9 ps and then to 100 K, and relaxed it. r²SCAN in VASP at 420 eV (PAW, Γ point, dipole correction) then relaxed it for up to 12 steps, towards 0.12 eV/Å. Atoms tagged 0 stayed where the potentials put them, and those tagged 2 moved as one body. A threshold shift is the vacuum step of a blank, which is the same stack with a layer of HfO₂, less this stack's. The learned potential is poor for open 4f shells, so it melted Y in place of Gd, and only the DFT relaxation tells the two apart. There Gd is trivalent, with its 4f electrons held in the core, so their levels are left out of the gap. Our DFT code has no PAW file of Eu, Gd or Yb with 4f in the core, so VASP calculated these cells. The undoped ones are our DFT code's.", "check_against_measurements": "This method missed its check: for six elements, differences between mean shifts were 0.32 V off, where 0.25 was allowed and predicting no change gives 0.44. That supports a large change's direction, and not its size. The other quantities are unchecked. Measured with Gd alone, in other stacks: about −0.35 V from a cap of unknown dose, though +0.11 V without the gate's silicon overlayer (Caraveo-Frescas et al., Applied Physics Letters, 2012).", "limits": "There is no silicon channel, gate metal or fixed charge, and the layer was put at the interface by hand. The potentials have no explicit long-range electrostatics. PET-MAD's energies favour large dipoles more than r²SCAN's do, so it probably exaggerates differences between layers. The slab's free faces can set its gap. The melt's height is fixed by an assumed volume for each oxide, which the added thickness mostly repeats.", "note": "This is one small glass. Its step scatters from glass to glass by 0.6 to 1.2 V, depending on the layer, so only the mean of many is a prediction. A state's shares are of its weight inside VASP's PAW spheres, and another division would give other shares.", "zero_of_the_shifts": "The blank only adds HfO₂ to HfO₂, which should shift nothing, yet its vacuum step lies 0.26 ± 0.05 V from that of the stack with no layer, for an unknown cause. So the zero of these shifts is unsure by about that much, and those from the blank were mostly more negative than the measured ones.", "threshold_shift_of_all_cells_V": {"mean": -0.617, "standard_error": 0.077, "cells": 128, "mean_from_the_stack_with_no_layer": -0.352}, "r2SCAN": {"vacuum_step_hafnia_less_silica_eV": -0.461, "slab_gap_eV": 4.259, "highest_filled_state_shares": {"O": 0.82, "Si": 0.0, "Hf": 0.02, "Gd": 0.03, "La": 0.12}, "lowest_empty_state_shares": {"O": 0.45, "Si": 0.45, "Hf": 0.0, "Gd": 0.07, "La": 0.03}, "threshold_shift_V": -0.805, "largest_force_left_eV_per_angstrom": 0.168, "dopants": {"Gd": {"effective_coordination_number": 4.84, "oxygen_bond_angstrom": 2.274, "share_of_its_oxygens_on_Si": 0.5, "share_of_its_oxygens_on_Hf": 0.31}, "La": {"effective_coordination_number": 5.2, "oxygen_bond_angstrom": 2.415, "share_of_its_oxygens_on_Si": 0.29, "share_of_its_oxygens_on_Hf": 0.59}}, "Si_O_Si_bridges": 43, "oxygens_on_one_Si": 10, "O_O_bonds": 0}, "structure_from_the_learned_potentials": {"cell_angstrom": [10.5, 10.5, 29.0], "elements": "O O Si O O O O O O Si Si O Si Si Si O O O Si O O O Si O O O Si Si O O Si O O O Si O Si O O Si O O O O O Si O Si O Si Si O O Si Si Si O O O O O Si O O O O Si Si O O O O Hf O O Hf Hf O O Hf O O O Hf O O O O O O O O O Hf O O O Hf Hf O O Hf O Hf O O Hf O Hf O Hf O O O Hf O Hf Hf O O O O O Hf Hf O Hf Hf Hf Hf O O O O O O Hf O O O O Hf O O Gd O Gd O La O La Gd O O O O O O La La O O Gd O", "tags": "01111011100000101111101111100001011011100010001001100011011011101101010121122121111122211211222211222111122221212111122222112112111111221122222211111111111111111111", "positions_angstrom": [[4.499, 5.243, 7.961], [2.025, 2.696, 9.667], [6.66, 4.774, 11.161], [7.858, 5.874, 10.974], [3.48, 8.641, 11.852], [5.368, 9.921, 7.791], [6.289, 5.046, 12.758], [10.423, 10.243, 10.207], [10.437, 5.626, 10.267], [0.792, 3.009, 8.612], [7.914, 2.068, 6.337], [8.447, 5.785, 8.471], [2.76, 0.124, 5.597], [0.438, 2.083, 5.827], [8.993, 6.332, 9.886], [2.792, 8.955, 5.184], [1.45, 5.745, 12.301], [9.167, 7.922, 10.105], [1.397, 6.281, 10.739], [10.196, 8.795, 12.538], [1.187, 7.867, 10.567], [0.823, 3.657, 5.442], [3.705, 10.053, 10.979], [6.164, 1.303, 9.764], [1.64, 4.878, 16.678], [8.451, 1.102, 11.16], [2.084, 2.181, 11.224], [3.788, 9.513, 7.985], [1.086, 4.467, 7.893], [6.609, 2.054, 5.332], [2.963, 7.455, 6.014], [4.885, 7.277, 9.934], [4.731, 3.863, 5.707], [7.365, 3.395, 10.822], [4.298, 5.802, 9.488], [4.02, 1.155, 5.179], [2.098, 4.458, 13.203], [9.087, 2.18, 19.961], [5.344, 9.741, 10.959], [8.201, 5.135, 7.014], [9.337, 1.757, 5.584], [6.716, 5.608, 6.445], [0.579, 1.755, 11.688], [8.079, 3.522, 7.042], [2.84, 0.066, 7.216], [6.01, 0.874, 8.207], [5.26, 4.84, 10.373], [5.057, 2.26, 5.865], [9.622, 5.495, 6.244], [9.946, 1.263, 10.599], [6.983, 1.816, 11.102], [3.342, 8.028, 7.492], [1.396, 0.926, 5.137], [5.08, 5.308, 6.432], [0.359, 5.919, 16.603], [6.493, 6.556, 13.481], [7.493, 1.018, 7.528], [3.088, 0.92, 11.515], [3.291, 4.93, 14.129], [1.676, 6.366, 6.031], [2.73, 5.775, 9.954], [4.982, 8.179, 11.292], [9.986, 2.492, 9.487], [4.261, 6.503, 5.634], [3.246, 9.772, 9.476], [8.002, 6.828, 13.953], [0.707, 5.04, 6.381], [10.343, 8.772, 10.946], [0.707, 1.94, 7.409], [2.654, 3.371, 12.133], [5.08, 1.998, 7.478], [6.285, 1.814, 12.534], [9.033, 4.669, 22.324], [5.548, 10.188, 20.099], [9.204, 0.777, 15.049], [3.782, 2.082, 23.43], [7.282, 2.083, 23.432], [5.683, 1.398, 15.336], [5.531, 6.031, 23.805], [2.057, 8.835, 18.304], [1.989, 10.173, 20.156], [5.542, 7.48, 19.978], [8.871, 4.95, 20.248], [8.911, 8.915, 18.258], [0.278, 8.805, 22.048], [9.034, 3.227, 23.854], [3.781, 8.804, 22.045], [3.83, 4.955, 18.186], [8.293, 4.109, 14.592], [3.786, 6.083, 21.846], [7.134, 7.543, 17.969], [0.319, 4.641, 18.856], [7.276, 8.803, 22.047], [9.026, 9.917, 22.331], [7.28, 6.085, 21.846], [9.027, 0.783, 23.804], [2.276, 4.892, 20.209], [0.294, 6.338, 19.813], [5.529, 9.921, 22.334], [7.286, 3.554, 22.038], [2.031, 3.224, 23.848], [0.258, 0.956, 19.644], [5.491, 2.195, 19.819], [5.57, 3.645, 18.297], [7.301, 4.952, 18.26], [0.282, 6.085, 21.845], [5.534, 4.671, 22.323], [5.53, 0.786, 23.81], [0.278, 7.328, 23.434], [8.985, 10.177, 20.116], [3.78, 7.329, 23.434], [3.736, 2.395, 17.931], [9.026, 8.473, 23.859], [5.542, 4.913, 20.108], [9.024, 3.677, 18.594], [0.506, 7.108, 17.765], [7.238, 6.334, 19.748], [0.28, 2.081, 23.428], [2.03, 6.029, 23.801], [3.784, 3.553, 22.036], [2.03, 0.782, 23.801], [0.278, 0.834, 21.845], [9.079, 7.441, 19.687], [7.274, 1.066, 19.679], [7.276, 7.328, 23.435], [5.342, 9.257, 16.384], [2.097, 3.731, 18.479], [2.03, 9.916, 22.329], [5.504, 8.893, 18.365], [3.834, 6.314, 19.754], [2.003, 7.44, 19.866], [7.342, 2.459, 18.103], [1.959, 2.177, 19.816], [0.252, 9.925, 18.217], [3.788, 0.834, 21.847], [2.03, 8.472, 23.857], [3.747, 1.089, 19.725], [0.3, 6.61, 15.131], [7.277, 0.834, 21.848], [0.282, 3.554, 22.034], [5.527, 8.476, 23.863], [2.034, 4.668, 22.323], [9.03, 6.031, 23.803], [5.532, 3.229, 23.849], [9.705, 5.508, 13.566], [2.19, 8.927, 16.292], [10.479, 2.414, 15.481], [3.835, 7.588, 18.089], [7.208, 10.188, 15.374], [3.682, 10.187, 18.266], [3.717, 6.128, 16.012], [7.441, 5.856, 16.214], [5.706, 4.341, 16.291], [9.475, 5.051, 16.792], [0.746, 3.916, 13.934], [8.957, 8.745, 16.285], [0.152, 2.374, 17.817], [1.542, 1.004, 15.168], [0.28, 9.393, 14.868], [3.636, 0.517, 16.009], [5.968, 7.612, 12.396], [7.3, 10.187, 18.111], [6.317, 3.173, 14.315], [5.692, 6.614, 14.86]]}, "structure_after_r2SCAN": {"cell_angstrom": [10.5, 10.5, 29.0], "elements": "O O Si O O O O O O Si Si O Si Si Si O O O Si O O O Si O O O Si Si O O Si O O O Si O Si O O Si O O O O O Si O Si O Si Si O O Si Si Si O O O O O Si O O O O Si Si O O O O Hf O O Hf Hf O O Hf O O O Hf O O O O O O O O O Hf O O O Hf Hf O O Hf O Hf O O Hf O Hf O Hf O O O Hf O Hf Hf O O O O O Hf Hf O Hf Hf Hf Hf O O O O O O Hf O O O O Hf O O Gd O Gd O La O La Gd O O O O O O La La O O Gd O", "tags": "01111011100000101111101111100001011011100010001001100011011011101101010121122121111122211211222211222111122221212111122222112112111111221122222211111111111111111111", "positions_angstrom": [[4.499, 5.243, 7.961], [2.045, 2.666, 9.618], [6.669, 4.698, 11.132], [7.856, 5.816, 10.958], [3.5, 8.644, 11.878], [5.368, 9.921, 7.791], [6.265, 4.979, 12.703], [10.455, 10.186, 10.137], [10.426, 5.566, 10.293], [0.792, 3.009, 8.612], [7.914, 2.068, 6.337], [8.447, 5.785, 8.471], [2.76, 0.124, 5.597], [0.438, 2.083, 5.827], [8.996, 6.298, 9.892], [2.792, 8.955, 5.184], [1.497, 5.688, 12.277], [9.182, 7.881, 10.101], [1.409, 6.216, 10.725], [10.272, 8.754, 12.489], [1.214, 7.797, 10.5], [0.823, 3.657, 5.442], [3.751, 10.02, 10.959], [6.149, 1.276, 9.754], [1.683, 4.558, 16.567], [8.472, 1.029, 11.093], [2.12, 2.138, 11.168], [3.788, 9.513, 7.985], [1.086, 4.467, 7.893], [6.609, 2.054, 5.332], [2.963, 7.455, 6.014], [4.857, 7.196, 9.971], [4.731, 3.863, 5.707], [7.41, 3.331, 10.817], [4.294, 5.726, 9.5], [4.02, 1.155, 5.179], [2.12, 4.377, 13.157], [9.137, 1.932, 19.869], [5.381, 9.66, 10.914], [8.201, 5.135, 7.014], [9.337, 1.757, 5.584], [6.716, 5.608, 6.445], [0.622, 1.68, 11.625], [8.079, 3.522, 7.042], [2.84, 0.066, 7.216], [6.01, 0.874, 8.207], [5.283, 4.74, 10.322], [5.057, 2.26, 5.865], [9.622, 5.495, 6.244], [9.974, 1.2, 10.549], [7.006, 1.751, 11.074], [3.342, 8.028, 7.492], [1.396, 0.926, 5.137], [5.08, 5.308, 6.432], [0.401, 5.6, 16.504], [6.497, 6.46, 13.458], [7.493, 1.018, 7.528], [3.155, 0.907, 11.441], [3.325, 4.82, 14.081], [1.676, 6.366, 6.031], [2.726, 5.679, 9.935], [4.982, 8.12, 11.305], [9.992, 2.475, 9.479], [4.261, 6.503, 5.634], [3.247, 9.733, 9.473], [8.015, 6.754, 13.874], [0.707, 5.04, 6.381], [10.386, 8.724, 10.902], [0.707, 1.94, 7.409], [2.694, 3.33, 12.06], [5.08, 1.998, 7.478], [6.258, 1.704, 12.466], [9.085, 4.443, 22.212], [5.6, 9.967, 20.014], [9.274, 0.556, 15.003], [3.834, 1.856, 23.318], [7.334, 1.857, 23.32], [5.739, 1.192, 15.293], [5.582, 5.805, 23.693], [2.12, 8.6, 18.247], [2.038, 9.945, 20.054], [5.596, 7.243, 19.898], [8.931, 4.722, 20.15], [8.945, 8.695, 18.211], [0.33, 8.579, 21.936], [9.086, 3.001, 23.742], [3.833, 8.579, 21.933], [3.86, 4.732, 18.116], [8.239, 4.008, 14.467], [3.837, 5.857, 21.734], [7.188, 7.338, 17.93], [0.376, 4.35, 18.794], [7.328, 8.578, 21.935], [9.078, 9.691, 22.22], [7.331, 5.859, 21.734], [9.079, 0.557, 23.692], [2.31, 4.678, 20.114], [0.364, 6.068, 19.706], [5.581, 9.695, 22.222], [7.338, 3.328, 21.926], [2.082, 2.998, 23.736], [0.315, 0.724, 19.538], [5.541, 1.963, 19.727], [5.619, 3.431, 18.236], [7.363, 4.727, 18.197], [0.334, 5.859, 21.733], [5.586, 4.445, 22.211], [5.582, 0.56, 23.699], [0.33, 7.102, 23.322], [9.037, 9.942, 20.016], [3.832, 7.103, 23.322], [3.8, 2.163, 17.86], [9.077, 8.247, 23.747], [5.591, 4.686, 20.015], [9.073, 3.438, 18.527], [0.602, 6.773, 17.666], [7.299, 6.11, 19.669], [0.332, 1.856, 23.316], [2.081, 5.803, 23.689], [3.836, 3.327, 21.924], [2.082, 0.556, 23.689], [0.329, 0.608, 21.733], [9.158, 7.186, 19.57], [7.324, 0.85, 19.592], [7.328, 7.103, 23.324], [5.402, 9.032, 16.34], [2.159, 3.488, 18.404], [2.081, 9.69, 22.217], [5.558, 8.676, 18.317], [3.881, 6.086, 19.676], [2.045, 7.208, 19.775], [7.382, 2.248, 18.038], [2.017, 1.939, 19.723], [0.307, 9.65, 18.135], [3.839, 0.608, 21.735], [2.081, 8.246, 23.745], [3.798, 0.868, 19.637], [0.287, 6.333, 15.055], [7.329, 0.609, 21.736], [0.334, 3.328, 21.922], [5.579, 8.25, 23.751], [2.085, 4.442, 22.211], [9.082, 5.805, 23.691], [5.584, 3.003, 23.737], [9.665, 5.335, 13.417], [2.272, 8.641, 16.233], [10.569, 2.203, 15.435], [3.896, 7.373, 18.044], [7.275, 9.976, 15.326], [3.735, 9.943, 18.207], [3.735, 5.989, 15.999], [7.513, 5.688, 16.162], [5.742, 4.168, 16.266], [9.536, 4.706, 16.718], [0.77, 3.769, 13.826], [8.992, 8.498, 16.244], [0.21, 2.08, 17.768], [1.617, 0.766, 15.108], [0.341, 9.188, 14.861], [3.71, 0.281, 15.968], [5.939, 7.556, 12.424], [7.343, 9.968, 18.043], [6.244, 3.037, 14.291], [5.715, 6.445, 14.844]]}, "run_times": ["melt and quench of 2 cells with the learned potential PET-MAD, 64 runs (164 atoms): 2,233 to 5,214 s each on 4 vCPUs (AMD EPYC, Intel Xeon).", "r²SCAN relaxation in VASP, 128 runs (164 atoms): 1,324 to 6,794 s each on 16 vCPUs (AMD EPYC, Intel Xeon).", "HSE06 single point in VASP, 4 runs (164 atoms): 1,535 to 2,508 s each on 16 vCPUs (AMD EPYC)."]}